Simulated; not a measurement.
{"series": "A molecule breaks one of a surface atom's bonds (the proton's relay: none; the surface: Si₀.₅Ge₀.₅(100)-(2×1), with one F on each dimer atom; the site: 1; the bond: to *SiF (a dimer bond); the atom's end groups: F; the atom's bonds to the solid: 3)", "what_changes": "the etchant", "about": "These values are gathered from the members' own records, and the series may have further members that aren't given here. A pair of members is compared in the methods that have both. The methods disagree on it if two put it in opposite orders, each by more than any stated margin, and it's otherwise too close to tell if one is within that margin. Signs are counted likewise. A percentage is null where the mean size is within the margin. Agreement between methods doesn't show that they're right.", "quantities": [{"quantity": "the adsorption energy, in eV", "methods_and_checks": ["Plane-wave PAW DFT on slabs in the DFT code, with no zero-point terms. A learned potential proposed the structures, r²SCAN+rVV10 converged them, and any other method is a single point on those. Where 17 saddles from the same search were set against experiments, mostly for small molecules on silicon and metals, r²SCAN+rVV10's energy from the gas was off by 0.38 eV on average (70% of their mean size), and too low in 16. Against seven measured activation energies of eliminations from silanes, halodisilanes and germanes in the gas, r²SCAN+rVV10 with zero-point terms was off by 0.18 eV on average (8%), and missed our mark on the changes between like reactions (0.28 eV off, or about 100% of their mean size). On those molecules ωB97M-V (7%) and CCSD(T) (5%) met our marks. The highest step of one atom's removal didn't predict the measured activation energies of eight whole etches of Si and SiO₂, and missed our mark. Three of those, all by halogens or their atoms, had a stage for which no path to a stable product was found, and the other five were off by 0.8 eV on average (about 80%). RPBE has no dispersion term, so can put a state that dispersion binds, as it does a large adsorbed molecule, far too high. The methods' agreement is therefore also counted without it."], "members": [{"member": "F₂", "note": "Its own record lists a doubt. A search for the etchant's first reaction there has a record of its own.", "r²SCAN+rVV10": -0.29, "HSE06-D3(BJ)": -0.06, "rev-vdW-DF2": -0.2, "RPBE": 0.15}, {"member": "HF", "note": "Its own record lists a doubt.", "r²SCAN+rVV10": -0.58, "HSE06-D3(BJ)": -0.47, "rev-vdW-DF2": -0.49, "RPBE": -0.13, "ωB97M-V": -0.56}], "agreement": {"margin": 0.03, "all methods but RPBE": {"on_each_member's_sign": {"agree": 2, "disagree": 0}, "on_each_pair's_order": {"agree": 1, "disagree": 0}}, "all methods": {"on_each_member's_sign": {"agree": 1, "disagree": 1}, "on_each_pair's_order": {"agree": 1, "disagree": 0}}, "HSE06-D3(BJ) against r²SCAN+rVV10": {"on_each_member's_sign": {"agree": 2, "disagree": 0}, "on_each_pair's_order": {"agree": 1, "disagree": 0}, "mean_difference": 0.17, "mean_absolute_difference_as_percent_of_the_mean_size": 39.1, "mean_absolute_difference_in_changes_between_members_as_percent_of_their_mean_size": 41.4}, "rev-vdW-DF2 against r²SCAN+rVV10": {"on_each_member's_sign": {"agree": 2, "disagree": 0}, "on_each_pair's_order": {"agree": 1, "disagree": 0}, "mean_difference": 0.09, "mean_absolute_difference_as_percent_of_the_mean_size": 20.7, "mean_absolute_difference_in_changes_between_members_as_percent_of_their_mean_size": 0.0}, "RPBE against r²SCAN+rVV10": {"on_each_member's_sign": {"agree": 1, "disagree": 1}, "on_each_pair's_order": {"agree": 1, "disagree": 0}, "mean_difference": 0.445, "mean_absolute_difference_as_percent_of_the_mean_size": 102.3, "mean_absolute_difference_in_changes_between_members_as_percent_of_their_mean_size": 3.4}}}, {"quantity": "the reaction energy, in eV", "methods_and_checks": ["Plane-wave PAW DFT on slabs in the DFT code, with no zero-point terms. A learned potential proposed the structures, r²SCAN+rVV10 converged them, and any other method is a single point on those. Where 17 saddles from the same search were set against experiments, mostly for small molecules on silicon and metals, r²SCAN+rVV10's energy from the gas was off by 0.38 eV on average (70% of their mean size), and too low in 16. Against seven measured activation energies of eliminations from silanes, halodisilanes and germanes in the gas, r²SCAN+rVV10 with zero-point terms was off by 0.18 eV on average (8%), and missed our mark on the changes between like reactions (0.28 eV off, or about 100% of their mean size). On those molecules ωB97M-V (7%) and CCSD(T) (5%) met our marks. The highest step of one atom's removal didn't predict the measured activation energies of eight whole etches of Si and SiO₂, and missed our mark. Three of those, all by halogens or their atoms, had a stage for which no path to a stable product was found, and the other five were off by 0.8 eV on average (about 80%). RPBE has no dispersion term, so can put a state that dispersion binds, as it does a large adsorbed molecule, far too high. The methods' agreement is therefore also counted without it."], "members": [{"member": "F₂", "note": "Its own record lists a doubt. A search for the etchant's first reaction there has a record of its own.", "r²SCAN+rVV10": -7.78, "HSE06-D3(BJ)": -7.49, "rev-vdW-DF2": -7.28, "RPBE": -6.59, "ωB97M-V": -7.87}, {"member": "HF", "note": "Its own record lists a doubt.", "r²SCAN+rVV10": -0.91, "HSE06-D3(BJ)": -0.64, "rev-vdW-DF2": -0.72, "RPBE": -0.21, "ωB97M-V": -0.93}], "agreement": {"margin": 0.03, "all methods but RPBE": {"on_each_member's_sign": {"agree": 2, "disagree": 0}, "on_each_pair's_order": {"agree": 1, "disagree": 0}}, "all methods": {"on_each_member's_sign": {"agree": 2, "disagree": 0}, "on_each_pair's_order": {"agree": 1, "disagree": 0}}, "HSE06-D3(BJ) against r²SCAN+rVV10": {"on_each_member's_sign": {"agree": 2, "disagree": 0}, "on_each_pair's_order": {"agree": 1, "disagree": 0}, "mean_difference": 0.28, "mean_absolute_difference_as_percent_of_the_mean_size": 6.4, "mean_absolute_difference_in_changes_between_members_as_percent_of_their_mean_size": 0.3}, "rev-vdW-DF2 against r²SCAN+rVV10": {"on_each_member's_sign": {"agree": 2, "disagree": 0}, "on_each_pair's_order": {"agree": 1, "disagree": 0}, "mean_difference": 0.345, "mean_absolute_difference_as_percent_of_the_mean_size": 7.9, "mean_absolute_difference_in_changes_between_members_as_percent_of_their_mean_size": 4.5}, "ωB97M-V against r²SCAN+rVV10": {"on_each_member's_sign": {"agree": 2, "disagree": 0}, "on_each_pair's_order": {"agree": 1, "disagree": 0}, "mean_difference": -0.055, "mean_absolute_difference_as_percent_of_the_mean_size": 1.3, "mean_absolute_difference_in_changes_between_members_as_percent_of_their_mean_size": 1.0}, "RPBE against r²SCAN+rVV10": {"on_each_member's_sign": {"agree": 2, "disagree": 0}, "on_each_pair's_order": {"agree": 1, "disagree": 0}, "mean_difference": 0.945, "mean_absolute_difference_as_percent_of_the_mean_size": 21.7, "mean_absolute_difference_in_changes_between_members_as_percent_of_their_mean_size": 7.1}}}]}